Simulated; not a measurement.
{"formula": "Au4In2Ge", "space_group": "P-1", "property": "Bader charges", "method": {"name": "r²SCAN, with Bader's analysis of the density", "program": "our DFT code", "known_error": "In our tests on over 100 crystals, our DFT code's and VASP's mean charges of an element differed by 0.01 e in the median, and by about 0.3 e at most, in perchlorates, where our DFT code's match a calculation with all the electrons."}, "notes": ["Sites are numbered by element in the order of the structure's list, and are given only where an element's atoms differ by 0.05 e or more.", "A Bader charge is not an oxidation state: in a salt it's usually smaller, and in an alloy it also counts how the atoms share the space.", "Our own script averages the atoms' charges, and gives any maximum of the density on a bond between two like atoms of a non-metal or metalloid to those atoms.", "Electrons between the atoms, as in an electride, count as an atom's unless the density has a maximum there.", "The values leave out spin–orbit coupling."], "values": {"mean_charges_e": {"Au": -0.51, "In": 0.79, "Ge": 0.48}, "charges_of_unlike_sites_e": {"Au1": -0.49, "Au2": -0.57, "Au3": -0.52, "Au4": -0.47}, "mean_basin_volumes_Å3": {"Au": 23.0, "In": 19.3, "Ge": 17.0}}, "structure": {"cell": {"a": 6.143, "b": 6.955, "c": 6.944, "alpha": 84.72, "beta": 89.4, "gamma": 87.13}, "sites": [["Au", "2i", 0.0132, 0.3302, 0.389], ["Au", "2i", 0.1848, 0.9092, 0.8932], ["Au", "2i", 0.318, 0.5054, 0.8651], ["Au", "2i", 0.404, 0.8165, 0.5502], ["In", "2i", 0.2349, 0.6604, 0.2335], ["In", "2i", 0.3072, 0.1737, 0.134], ["Ge", "2i", 0.2679, 0.2179, 0.6651]], "relaxed_in": "r²SCAN", "starting_structure": "a calculated one from the Alexandria database"}, "ground_state": {"method": "r²SCAN", "program": "our DFT code", "energy_above_hull_meV_per_atom": 60, "magnetic_order": "none"}, "run_times": {"this_property": ["Our DFT code, r²SCAN single point with Bader charges (14 atoms, 320 k-points): 68 s on 16 vCPUs (Intel Xeon)."]}}